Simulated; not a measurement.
{"formula": "TlIrP2S7", "space_group": "C2", "property": "refractive index and optical absorption", "method": {"name": "r²SCAN by independent particles, moved to HSE06's gap, without excitons, local fields, phonons or spin–orbit coupling", "program": "dft", "known_error": "In our tests on 54 crystals with direct gaps over 1.2 eV, it missed the refractive index measured below the gap by 3% on average, while Abbe numbers were about a quarter too high, and absorption near the edge was often only half the measured."}, "notes": ["If p, d or f levels of Tl and Ir form a band edge, spin–orbit coupling mixes them, which can brighten a weak or forbidden transition, though not one that parity forbids.", "If this gap lies between the filled and the empty d levels of Ir, excitations within that shell can absorb light far below it.", "The onsets share the error of HSE06's gap. In our tests on nine compounds of Pd, Pt or Ir without moments, none an oxide, fluoride or chloride, HSE06 missed the measured gap by 0.3 eV on average, either way.", "Coordinates of k are in the reciprocal axes of the conventional cell.", "The remaining notes are on the crystal's structure and ground state.", "The gap in r²SCAN is typically 20 to 30% too narrow, by our tests.", "With spin–orbit coupling a gap in r²SCAN is usually too narrow, so it needn't be nearer the real one than the gap without."], "caution": "Some of these results are doubtful; see the notes after them.", "structure": {"cell": {"a": 8.72, "b": 9.6, "c": 6.3, "beta": 96.8}, "sites": [["Tl", "2a", 0, 0, 0], ["Ir", "2b", 0, 0.6033, 0.5], ["P", "4c", 0.2032, 0.2649, 0.5784], ["S", "2b", 0, 0.1406, 0.5], ["S", "4c", 0.1523, 0.4426, 0.725], ["S", "4c", 0.1657, 0.6315, 0.225], ["S", "4c", 0.1687, 0.7758, 0.6726]], "relaxed_in": "r²SCAN", "starting_structure": "a calculated one from the Open Quantum Materials Database"}, "values": {"refractive_index_at_long_wavelengths": 2.48, "electronic_permittivity": 6.16, "refractive_index_at_589_nm": 2.65, "refractive_index_at_589_nm_by_polarisation": {"perpendicular to the ab plane": 2.48, "along b": 2.65, "along a": 2.81}, "birefringence_at_long_wavelengths": 0.259, "birefringence_at_589_nm": 0.333, "abbe_number": 10, "onset_of_direct_absorption_at_1_per_μm_eV": 2.87, "onset_above_band_gap_eV": 0.27, "onset_of_direct_absorption_at_10_per_μm_eV": 3.31, "direct_absorption_at_589_nm_per_μm": 0, "efficiency_of_an_ideal_solar_cell_0.5_μm_thick_by_direct_absorption_percent": 5.6}, "ground_state": {"method": "r²SCAN", "program": "dft", "energy_above_hull_meV_per_atom": 46, "magnetic_order": "none"}, "notes_on_the_results": {"notes": ["Every transition is moved up by 0.89 eV, which makes the least direct gap 2.81 eV, as in HSE06. The band gap in HSE06 is 2.60 eV, and without phonons nothing is absorbed between the two.", "The transition across r²SCAN's least direct gap, at the zone-boundary point k = (0.5, 0.5, −0.5), is weak: its Kane energy 2|p|²/m is 0.03 eV, as a mean over polarisations. The first transition at that point whose mean Kane energy is 1 eV or more lies 2.00 eV higher.", "The polarisations' onsets lie close together: their spread, from where one reaches 1 per μm to where all do, is 0.05 eV.", "Up to 10 eV, the mean ε₂, smoothed by 0.1 eV, has a peak of 8.8 at 6.0 eV.", "Sunlight (AM1.5G) offers 5.0 mA/cm² above the band gap of 2.60 eV, of which a film 500 nm thick on a mirror, with no reflection at its front, absorbs 2.7 by direct transitions. With only the radiative loss of a perfect absorber with that gap, a film's efficiency would be 5.6%.", "Spin–orbit coupling, which is left out, narrows the least direct gap by 0.19 eV, and may move the onsets by as much. The Abbe number would be lower, with the edge so near to blue light."]}, "run_times": {"this_property": ["HSE06 single point with band energies (11 atoms, 36 k-points, bands at 7 k-points): 16 s on 16 vCPUs (AMD EPYC).", "r²SCAN single point with independent-particle optics (11 atoms, 75 k-points, 95 bands, k·p interpolation between the k-points): 67 s on 4 vCPUs (Intel Xeon).", "r²SCAN single point with independent-particle optics (11 atoms, 75 k-points, 1 k-point for the optics, 25 empty bands): 29 s on 4 vCPUs (Intel Xeon).", "Together these used 11 vCPU-minutes."]}}